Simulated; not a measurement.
{"material": "amorphous B₀.₇Ga₀.₃O₁.₂₉N₀.₁₄ on GaAs", "family": "amorphous insulators on silicon, germanium and other cubic channels", "design": {"channel": "GaAs", "host": "B", "guest": "Ga", "share": 0.3, "nitrogen": 0.1}, "what": "one periodic stack of amorphous B₀.₇Ga₀.₃O₁.₂₉N₀.₁₄ and GaAs(001), with two interfaces", "formula": "Ga69As40B48N11O99", "method": "A stack is periodic, with two abrupt interfaces on GaAs(001), and has no native oxide, interlayer, hydrogen or fixed charge. Both of the channel's faces end in Ga. The insulator has just enough extra anions to take the electrons of the faces' cut bonds. The insulator was melted and quenched between the faces by the learned potential PET-MAD, with every mass set to 25 u, under restraints that keep the channel whole, its back bonds free of anions, the anions apart and the film unpolarised. Then r²SCAN relaxed it for up to about eight steps at one k-point, with the channel's inner planes held, and lined up the two sides by the potentials at their atoms. The insulator's edges are medians over 6 cells of the glass alone, which PET-MAD quenched and r²SCAN relaxed. They are from PBE0 with 1/ε∞ of exact exchange, in one snapshot of PET-MAD's zero-point and 300 K vibrations. The channel's edges are HSE06's at r²SCAN's lattice, with the valence edge raised as spin–orbit coupling raises r²SCAN's. The code is our DFT code, but for the channel's lattice and spin–orbit shift and the glass's ε∞, which are VASP's.", "check_against_measurements": {"summary": "This method failed its check, against internal photoemission from one group on 12 channels and photoemission from seven groups on silicon. Between channels, a change in the insulator's conduction edge over the channel's valence edge was 0.68 eV off (root mean square), where 0.5 was allowed and predicting no change gives 0.70. A change of insulator was 0.69 eV off for electrons, against 0.64, and 0.87 for holes, against 0.92. Without silica, both were about twice as far off as predicting no change. Against internal photoemission, the conduction edges of insulators other than silica lay 0.5 eV too low on silicon, on average, and 0.5 eV too high on germanium. Barriers for holes were 0.7 eV too high on average, and Al₂O₃'s and HfO₂'s on silicon 0.9 to 2.3 eV too high. Nine of the alloy channels weren't compared, SiGe among them. The channel's gap, which the barrier for electrons subtracts, is unchecked, as are the density, the permittivity and the bonds.", "properties": {}}, "caveats": ["The potential feels no long-range field, and it sets where the ions near the interface end up, and so the interface's dipole. Melting eight pairs again in r²SCAN moved their mean barriers by up to 0.7 eV, and the standard errors leave that out.", "A stack has a gap if r²SCAN gives it over 0.3 eV at its one k-point. The others are averaged in, and the mean is unsound if they are the majority.", "By our own rule, a cell is partly crystallised if its cations' strongest Bragg peak is over half a perfect crystal's. Glassy ones have 0.15 to 0.4 of it, and some lie between.", "The hybrid's gaps of these glasses can miss those of real films by about 2 eV either way. Silica's is 9.9 eV against a measured 8.9 (Afanas'ev and Stesmans, 2000)."], "this_stack": {"electron_barrier_ev": 0.584, "hole_barrier_ev": 5.344, "r2scan_gap_at_one_k_point_ev": 0.675}, "mean_of_all_stacks": {"electron_barrier_ev": 2.097, "hole_barrier_ev": 3.828, "percent_with_a_gap": 80.0}, "partly_crystallised": false, "strongest_bragg_peak_of_the_cations": 0.095, "mean_atom_of_the_channel_faces": {"bonds_to_insulator_anions": 2.125, "bonds_to_insulator_cations": 0.188, "bonds_along_the_face": 0.0, "share_with_under_four_bonds": 0.0}, "largest_force_left_ev_angstrom": 0.135, "quench_ps": 14.1, "structure_from_learned_potential": {"lattice_angstrom": [[11.336, 0.0, 0.0], [0.0, 11.336, 0.0], [0.0, 0.0, 34.032]], "sites_fractional": [["Ga", 0.0372, 0.0369, 0.42], ["Ga", 0.2478, 0.2466, 0.4039], ["Ga", 0.0371, 0.5473, 0.4166], ["Ga", 0.2516, 0.7471, 0.4033], ["Ga", 0.4638, 0.9762, 0.4238], ["Ga", 0.7616, 0.2705, 0.4157], ["Ga", 0.5186, 0.5193, 0.4132], ["Ga", 0.7377, 0.7206, 0.4245], ["As", 0.1235, 0.3899, 0.374], ["As", 0.3861, 0.1195, 0.3723], ["As", 0.1211, 0.8871, 0.374], ["As", 0.3838, 0.624, 0.368], ["As", 0.6288, 0.3791, 0.3732], ["As", 0.8832, 0.1306, 0.3777], ["As", 0.6295, 0.8784, 0.3831], ["As", 0.8793, 0.6333, 0.3761], ["Ga", 0.9991, 0.2538, 0.3335], ["Ga", 0.2527, 0.0024, 0.3318], ["Ga", 0.9986, 0.7553, 0.3332], ["Ga", 0.2531, 0.502, 0.3309], ["Ga", 0.5069, 0.2528, 0.3325], ["Ga", 0.7514, 0.0017, 0.3372], ["Ga", 0.5106, 0.7609, 0.3342], ["Ga", 0.756, 0.504, 0.3336], ["As", 0.125, 0.125, 0.2915], ["As", 0.375, 0.375, 0.2915], ["As", 0.125, 0.625, 0.2915], ["As", 0.375, 0.875, 0.2915], ["As", 0.625, 0.125, 0.2915], ["As", 0.875, 0.375, 0.2915], ["As", 0.625, 0.625, 0.2915], ["As", 0.875, 0.875, 0.2915], ["Ga", 0.0, 0.0, 0.2498], ["Ga", 0.25, 0.25, 0.2498], ["Ga", 0.0, 0.5, 0.2498], ["Ga", 0.25, 0.75, 0.2498], ["Ga", 0.5, 0.0, 0.2498], ["Ga", 0.75, 0.25, 0.2498], ["Ga", 0.5, 0.5, 0.2498], ["Ga", 0.75, 0.75, 0.2498], ["As", 0.125, 0.375, 0.2082], ["As", 0.375, 0.125, 0.2082], ["As", 0.125, 0.875, 0.2082], ["As", 0.375, 0.625, 0.2082], ["As", 0.625, 0.375, 0.2082], ["As", 0.875, 0.125, 0.2082], ["As", 0.625, 0.875, 0.2082], ["As", 0.875, 0.625, 0.2082], ["Ga", 0.0, 0.25, 0.1666], ["Ga", 0.25, 0.0, 0.1666], ["Ga", 0.0, 0.75, 0.1666], ["Ga", 0.25, 0.5, 0.1666], ["Ga", 0.5, 0.25, 0.1666], ["Ga", 0.75, 0.0, 0.1666], ["Ga", 0.5, 0.75, 0.1666], ["Ga", 0.75, 0.5, 0.1666], ["As", 0.125, 0.125, 0.1249], ["As", 0.375, 0.375, 0.1249], ["As", 0.125, 0.625, 0.1249], ["As", 0.375, 0.875, 0.1249], ["As", 0.625, 0.125, 0.1249], ["As", 0.875, 0.375, 0.1249], ["As", 0.625, 0.625, 0.1249], ["As", 0.875, 0.875, 0.1249], ["Ga", 0.0037, 0.9946, 0.0835], ["Ga", 0.2468, 0.2574, 0.0821], ["Ga", 0.003, 0.4941, 0.0833], ["Ga", 0.2459, 0.7527, 0.0816], ["Ga", 0.5011, 0.9991, 0.083], ["Ga", 0.7481, 0.2553, 0.0829], ["Ga", 0.5052, 0.4995, 0.0783], ["Ga", 0.7494, 0.7443, 0.082], ["As", 0.1164, 0.3734, 0.0376], ["As", 0.3801, 0.1358, 0.0444], ["As", 0.1337, 0.8877, 0.0388], ["As", 0.3656, 0.6244, 0.038], ["As", 0.6272, 0.3579, 0.0335], ["As", 0.8708, 0.1202, 0.0457], ["As", 0.6256, 0.8725, 0.0409], ["As", 0.8725, 0.6038, 0.0405], ["Ga", 0.01, 0.21, 0.0003], ["Ga", 0.2622, 0.0594, 0.9902], ["Ga", 0.9865, 0.7591, 0.0117], ["Ga", 0.2407, 0.4945, 0.9932], ["Ga", 0.491, 0.2112, 0.9862], ["Ga", 0.7343, 0.0181, 0.0006], ["Ga", 0.4636, 0.7824, 0.0021], ["Ga", 0.79, 0.4445, 0.9909], ["O", 0.7951, 0.882, 0.5292], ["O", 0.9397, 0.0074, 0.7817], ["N", 0.5601, 0.9144, 0.9039], ["B", 0.3106, 0.5521, 0.9192], ["O", 0.3462, 0.2156, 0.7089], ["Ga", 0.8798, 0.697, 0.7119], ["O", 0.752, 0.812, 0.5935], ["Ga", 0.3962, 0.6955, 0.6802], ["O", 0.7426, 0.4683, 0.7986], ["O", 0.2873, 0.5811, 0.66], ["O", 0.9368, 0.8958, 0.58], ["Ga", 0.9467, 0.8335, 0.6274], ["N", 0.9214, 0.6851, 0.6521], ["B", 0.8788, 0.4436, 0.467], ["O", 0.8001, 0.0802, 0.6427], ["O", 0.9251, 0.4315, 0.619], ["O", 0.6159, 0.0731, 0.8561], ["B", 0.235, 0.8464, 0.6393], ["O", 0.1283, 0.7207, 0.8987], ["O", 0.6148, 0.6267, 0.4331], ["B", 0.2193, 0.7863, 0.797], ["B", 0.2287, 0.2205, 0.7059], ["Ga", 0.6805, 0.5458, 0.8946], ["Ga", 0.7876, 0.7648, 0.8633], ["Ga", 0.8265, 0.8832, 0.7932], ["O", 0.9829, 0.0214, 0.4697], ["O", 0.2458, 0.4538, 0.4889], ["O", 0.2541, 0.3831, 0.6091], ["B", 0.6138, 0.0515, 0.7317], ["B", 0.71, 0.1791, 0.4882], ["Ga", 0.0443, 0.913, 0.7535], ["O", 0.5072, 0.8558, 0.4807], ["O", 0.6983, 0.1347, 0.7263], ["Ga", 0.2725, 0.7329, 0.8725], ["B", 0.0979, 0.6318, 0.9292], ["O", 0.866, 0.8134, 0.9763], ["B", 0.1521, 0.0646, 0.8796], ["B", 0.5736, 0.8216, 0.8126], ["B", 0.223, 0.518, 0.687], ["O", 0.5272, 0.3302, 0.9509], ["B", 0.6132, 0.6992, 0.6849], ["O", 0.3762, 0.1198, 0.9523], ["B", 0.7907, 0.6529, 0.6496], ["O", 0.2106, 0.2564, 0.8146], ["O", 0.1594, 0.2291, 0.6716], ["B", 0.2595, 0.2522, 0.8508], ["O", 0.5356, 0.6412, 0.6621], ["Ga", 0.8722, 0.6191, 0.503], ["Ga", 0.1717, 0.2504, 0.6117], ["O", 0.8571, 0.1787, 0.9078], ["O", 0.6597, 0.7155, 0.8986], ["O", 0.9438, 0.2179, 0.7945], ["O", 0.8738, 0.3675, 0.4367], ["O", 0.8929, 0.3073, 0.9657], ["O", 0.1774, 0.8076, 0.8336], ["N", 0.9373, 0.1707, 0.6904], ["O", 0.4203, 0.4701, 0.4512], ["O", 0.5884, 0.6909, 0.5712], ["O", 0.3123, 0.9721, 0.548], ["B", 0.9222, 0.3147, 0.6101], ["O", 0.1659, 0.8176, 0.7634], ["B", 0.5803, 0.8435, 0.7401], ["O", 0.1224, 0.6059, 0.5915], ["B", 0.9785, 0.5215, 0.7724], ["O", 0.0798, 0.9814, 0.8832], ["O", 0.238, 0.1104, 0.5963], ["O", 0.7987, 0.5217, 0.9348], ["O", 0.0153, 0.243, 0.6033], ["O", 0.3755, 0.9061, 0.981], ["Ga", 0.2712, 0.1475, 0.4772], ["O", 0.3961, 0.6563, 0.7349], ["O", 0.7181, 0.0978, 0.5814], ["Ga", 0.0046, 0.5611, 0.6256], ["B", 0.8765, 0.282, 0.6985], ["Ga", 0.3782, 0.4947, 0.7553], ["B", 0.911, 0.4866, 0.9161], ["N", 0.3223, 0.5838, 0.8778], ["O", 0.4073, 0.0576, 0.4711], ["O", 0.1358, 0.2225, 0.7337], ["O", 0.9077, 0.8184, 0.7452], ["O", 0.4157, 0.4978, 0.932], ["B", 0.6362, 0.0978, 0.5521], ["B", 0.4637, 0.1886, 0.7133], ["B", 0.8916, 0.1137, 0.7971], ["O", 0.2218, 0.1501, 0.8747], ["O", 0.234, 0.1575, 0.5281], ["O", 0.6372, 0.1698, 0.5199], ["B", 0.8212, 0.0738, 0.9245], ["O", 0.9133, 0.5838, 0.7981], ["O", 0.7829, 0.9581, 0.4664], ["N", 0.8141, 0.7444, 0.4736], ["O", 0.3169, 0.8273, 0.6664], ["O", 0.5484, 0.7536, 0.9554], ["B", 0.8276, 0.8642, 0.5661], ["B", 0.5941, 0.7899, 0.9224], ["O", 0.9218, 0.8185, 0.8331], ["O", 0.3985, 0.6062, 0.5821], ["N", 0.7363, 0.6707, 0.6869], ["O", 0.3386, 0.322, 0.8668], ["O", 0.327, 0.7268, 0.7954], ["B", 0.8934, 0.0778, 0.667], ["O", 0.9488, 0.9629, 0.6666], ["O", 0.1139, 0.8672, 0.6504], ["Ga", 0.0361, 0.8238, 0.8707], ["B", 0.6505, 0.9973, 0.8849], ["B", 0.4115, 0.7903, 0.468], ["Ga", 0.2749, 0.535, 0.603], ["Ga", 0.2312, 0.612, 0.4847], ["O", 0.4213, 0.8075, 0.5622], ["O", 0.9638, 0.556, 0.7307], ["Ga", 0.6065, 0.3981, 0.8149], ["O", 0.348, 0.3723, 0.983], ["O", 0.3603, 0.8389, 0.4335], ["O", 0.9013, 0.3751, 0.8994], ["B", 0.6691, 0.2425, 0.7108], ["O", 0.5648, 0.7993, 0.7031], ["O", 0.8102, 0.2665, 0.6092], ["O", 0.2628, 0.4633, 0.7195], ["O", 0.8292, 0.1489, 0.4911], ["B", 0.415, 0.7292, 0.768], ["O", 0.3538, 0.8624, 0.8918], ["B", 0.0509, 0.2406, 0.6976], ["Ga", 0.0858, 0.2842, 0.7848], ["O", 0.6395, 0.2404, 0.814], ["O", 0.9516, 0.6327, 0.5513], ["O", 0.026, 0.7049, 0.9577], ["B", 0.8119, 0.5443, 0.8174], ["B", 0.9239, 0.7691, 0.9454], ["O", 0.1205, 0.1233, 0.9748], ["O", 0.5505, 0.2721, 0.7059], ["B", 0.0677, 0.9444, 0.6782], ["N", 0.6963, 0.827, 0.8199], ["O", 0.1004, 0.5156, 0.6786], ["B", 0.4676, 0.6972, 0.5725], ["B", 0.7772, 0.1519, 0.6101], ["Ga", 0.4757, 0.9923, 0.9493], ["O", 0.1702, 0.1277, 0.434], ["O", 0.7846, 0.0865, 0.8146], ["O", 0.9016, 0.7859, 0.9058], ["O", 0.3646, 0.7002, 0.4868], ["O", 0.1609, 0.6468, 0.4352], ["B", 0.0155, 0.4709, 0.7051], ["O", 0.0101, 0.546, 0.9132], ["O", 0.8437, 0.0472, 0.9615], ["O", 0.1127, 0.9852, 0.7107], ["B", 0.8672, 0.044, 0.4763], ["N", 0.456, 0.4542, 0.7983], ["O", 0.4873, 0.8347, 0.8404], ["O", 0.4963, 0.0765, 0.7246], ["B", 0.4619, 0.8735, 0.877], ["O", 0.7604, 0.3146, 0.7005], ["O", 0.7911, 0.5937, 0.8543], ["N", 0.21, 0.5724, 0.9444], ["O", 0.5764, 0.458, 0.8667], ["O", 0.5487, 0.0178, 0.5557], ["B", 0.7981, 0.8574, 0.4894], ["O", 0.1455, 0.6714, 0.525], ["O", 0.5984, 0.0795, 0.9744], ["O", 0.0616, 0.4424, 0.7794], ["B", 0.331, 0.4077, 0.4656], ["B", 0.2571, 0.0852, 0.5583], ["O", 0.8033, 0.4716, 0.4963], ["O", 0.664, 0.2129, 0.4536], ["B", 0.6814, 0.1411, 0.8292], ["Ga", 0.4038, 0.4668, 0.8526], ["O", 0.3171, 0.2888, 0.4533], ["O", 0.2457, 0.8473, 0.5998], ["N", 0.9807, 0.3547, 0.7032], ["B", 0.8834, 0.2843, 0.9252], ["O", 0.9771, 0.5237, 0.4665], ["N", 0.5232, 0.7944, 0.7731], ["B", 0.6866, 0.7076, 0.5926], ["Ga", 0.4645, 0.974, 0.5145], ["O", 0.7605, 0.9942, 0.9001], ["B", 0.0716, 0.6375, 0.5527], ["B", 0.3265, 0.8723, 0.5717], ["O", 0.7325, 0.6212, 0.6164], ["B", 0.4301, 0.3992, 0.955], ["O", 0.6512, 0.943, 0.7438]]}, "structure_after_r2scan": {"lattice_angstrom": [[11.336, 0.0, 0.0], [0.0, 11.336, 0.0], [0.0, 0.0, 34.032]], "sites_fractional": [["Ga", 0.0302, 0.0249, 0.418], ["Ga", 0.236, 0.2398, 0.4056], ["Ga", 0.0335, 0.5442, 0.4167], ["Ga", 0.2527, 0.7411, 0.4048], ["Ga", 0.4521, 0.9716, 0.4196], ["Ga", 0.7571, 0.2606, 0.418], ["Ga", 0.5129, 0.516, 0.4146], ["Ga", 0.7303, 0.716, 0.425], ["As", 0.1202, 0.3872, 0.3747], ["As", 0.3769, 0.1188, 0.3719], ["As", 0.1232, 0.8802, 0.374], ["As", 0.3832, 0.6202, 0.3685], ["As", 0.6259, 0.3739, 0.3757], ["As", 0.8788, 0.1263, 0.3777], ["As", 0.6255, 0.8766, 0.3841], ["As", 0.8753, 0.6314, 0.3769], ["Ga", 0.9963, 0.2511, 0.3337], ["Ga", 0.2487, 0.9983, 0.331], ["Ga", 0.9967, 0.7518, 0.3331], ["Ga", 0.251, 0.4991, 0.3311], ["Ga", 0.505, 0.252, 0.3328], ["Ga", 0.7492, 0.9989, 0.3365], ["Ga", 0.5083, 0.7584, 0.334], ["Ga", 0.7526, 0.4997, 0.3344], ["As", 0.125, 0.125, 0.2915], ["As", 0.375, 0.375, 0.2915], ["As", 0.125, 0.625, 0.2915], ["As", 0.375, 0.875, 0.2915], ["As", 0.625, 0.125, 0.2915], ["As", 0.875, 0.375, 0.2915], ["As", 0.625, 0.625, 0.2915], ["As", 0.875, 0.875, 0.2915], ["Ga", 0.0, 0.0, 0.2498], ["Ga", 0.25, 0.25, 0.2498], ["Ga", 0.0, 0.5, 0.2498], ["Ga", 0.25, 0.75, 0.2498], ["Ga", 0.5, 0.0, 0.2498], ["Ga", 0.75, 0.25, 0.2498], ["Ga", 0.5, 0.5, 0.2498], ["Ga", 0.75, 0.75, 0.2498], ["As", 0.125, 0.375, 0.2082], ["As", 0.375, 0.125, 0.2082], ["As", 0.125, 0.875, 0.2082], ["As", 0.375, 0.625, 0.2082], ["As", 0.625, 0.375, 0.2082], ["As", 0.875, 0.125, 0.2082], ["As", 0.625, 0.875, 0.2082], ["As", 0.875, 0.625, 0.2082], ["Ga", 0.0, 0.25, 0.1666], ["Ga", 0.25, 0.0, 0.1666], ["Ga", 0.0, 0.75, 0.1666], ["Ga", 0.25, 0.5, 0.1666], ["Ga", 0.5, 0.25, 0.1666], ["Ga", 0.75, 0.0, 0.1666], ["Ga", 0.5, 0.75, 0.1666], ["Ga", 0.75, 0.5, 0.1666], ["As", 0.125, 0.125, 0.1249], ["As", 0.375, 0.375, 0.1249], ["As", 0.125, 0.625, 0.1249], ["As", 0.375, 0.875, 0.1249], ["As", 0.625, 0.125, 0.1249], ["As", 0.875, 0.375, 0.1249], ["As", 0.625, 0.625, 0.1249], ["As", 0.875, 0.875, 0.1249], ["Ga", 0.004, 0.9953, 0.084], ["Ga", 0.2457, 0.2581, 0.0826], ["Ga", 0.0021, 0.4946, 0.0839], ["Ga", 0.2467, 0.7531, 0.0819], ["Ga", 0.5011, 0.9987, 0.0836], ["Ga", 0.7466, 0.2564, 0.0836], ["Ga", 0.5044, 0.4981, 0.0793], ["Ga", 0.7493, 0.7443, 0.0829], ["As", 0.1133, 0.3723, 0.0384], ["As", 0.3767, 0.1326, 0.0456], ["As", 0.1342, 0.8894, 0.0386], ["As", 0.3647, 0.6212, 0.0394], ["As", 0.6232, 0.3572, 0.0342], ["As", 0.8686, 0.1202, 0.0473], ["As", 0.625, 0.8706, 0.042], ["As", 0.8705, 0.6043, 0.0412], ["Ga", 0.0048, 0.2101, 0.0018], ["Ga", 0.2534, 0.0565, 0.9926], ["Ga", 0.9837, 0.7613, 0.0139], ["Ga", 0.2374, 0.496, 0.9953], ["Ga", 0.488, 0.2081, 0.9885], ["Ga", 0.7335, 0.0165, 0.0026], ["Ga", 0.4659, 0.7761, 0.0044], ["Ga", 0.788, 0.4449, 0.9946], ["O", 0.7347, 0.8196, 0.5364], ["O", 0.9262, 0.0048, 0.7814], ["N", 0.5576, 0.9092, 0.9071], ["B", 0.2982, 0.548, 0.9196], ["O", 0.3341, 0.2006, 0.7116], ["Ga", 0.8725, 0.6942, 0.7112], ["O", 0.6986, 0.7914, 0.6028], ["Ga", 0.3831, 0.6805, 0.681], ["O", 0.748, 0.4579, 0.8036], ["O", 0.2891, 0.5536, 0.6639], ["O", 0.8787, 0.884, 0.5826], ["Ga", 0.9346, 0.8308, 0.6274], ["N", 0.9105, 0.6776, 0.6491], ["B", 0.8792, 0.4306, 0.4676], ["O", 0.7804, 0.0824, 0.6471], ["O", 0.9526, 0.4095, 0.6179], ["O", 0.611, 0.069, 0.8598], ["B", 0.2207, 0.8333, 0.639], ["O", 0.1239, 0.7247, 0.901], ["O", 0.6105, 0.6194, 0.4368], ["B", 0.2155, 0.7929, 0.7989], ["B", 0.2171, 0.2118, 0.7077], ["Ga", 0.6821, 0.5471, 0.8984], ["Ga", 0.7866, 0.7639, 0.8657], ["Ga", 0.8238, 0.8735, 0.7943], ["O", 0.9653, 0.9644, 0.4623], ["O", 0.2401, 0.4463, 0.4919], ["O", 0.2469, 0.3616, 0.6096], ["B", 0.6066, 0.0489, 0.7356], ["B", 0.7382, 0.1722, 0.4904], ["Ga", 0.036, 0.9158, 0.7533], ["O", 0.5066, 0.843, 0.4869], ["O", 0.6888, 0.1346, 0.7307], ["Ga", 0.2676, 0.7328, 0.8751], ["B", 0.0924, 0.6342, 0.9314], ["O", 0.8636, 0.8197, 0.9782], ["B", 0.1362, 0.0769, 0.8814], ["B", 0.5709, 0.8155, 0.8155], ["B", 0.2271, 0.499, 0.6941], ["O", 0.5155, 0.3217, 0.9506], ["B", 0.6054, 0.7087, 0.6849], ["O", 0.3684, 0.1129, 0.9545], ["B", 0.7822, 0.649, 0.6496], ["O", 0.2118, 0.2738, 0.814], ["O", 0.1489, 0.22, 0.6735], ["B", 0.2539, 0.2614, 0.8511], ["O", 0.5279, 0.6537, 0.6609], ["Ga", 0.8619, 0.6051, 0.5014], ["Ga", 0.163, 0.2307, 0.6117], ["O", 0.8492, 0.1831, 0.9094], ["O", 0.6596, 0.7142, 0.9004], ["O", 0.9447, 0.2102, 0.7998], ["O", 0.8742, 0.3573, 0.4371], ["O", 0.886, 0.3109, 0.9676], ["O", 0.1764, 0.8112, 0.8359], ["N", 0.9246, 0.1668, 0.693], ["O", 0.4066, 0.4651, 0.4507], ["O", 0.567, 0.6384, 0.5766], ["O", 0.3206, 0.9576, 0.5502], ["B", 0.9229, 0.295, 0.6106], ["O", 0.1623, 0.8323, 0.7662], ["B", 0.5757, 0.8415, 0.743], ["O", 0.1107, 0.5941, 0.5921], ["B", 0.9635, 0.5213, 0.7725], ["O", 0.0724, 0.9873, 0.8852], ["O", 0.235, 0.0922, 0.5976], ["O", 0.7979, 0.5268, 0.9378], ["O", 0.0059, 0.21, 0.606], ["O", 0.3772, 0.8974, 0.9837], ["Ga", 0.2621, 0.1372, 0.4775], ["O", 0.3976, 0.6483, 0.7367], ["O", 0.6583, 0.1209, 0.595], ["Ga", 0.9496, 0.5604, 0.6075], ["B", 0.8651, 0.2799, 0.7003], ["Ga", 0.3856, 0.487, 0.7604], ["B", 0.9072, 0.4901, 0.9185], ["N", 0.3097, 0.581, 0.8782], ["O", 0.3966, 0.0472, 0.4683], ["O", 0.1248, 0.2184, 0.7356], ["O", 0.9053, 0.8127, 0.7453], ["O", 0.4016, 0.4843, 0.9292], ["B", 0.6319, 0.1212, 0.5551], ["B", 0.4523, 0.1801, 0.7162], ["B", 0.8856, 0.1095, 0.8004], ["O", 0.197, 0.1673, 0.8744], ["O", 0.229, 0.1364, 0.5292], ["O", 0.7066, 0.1718, 0.5295], ["B", 0.8171, 0.0785, 0.9273], ["O", 0.907, 0.5873, 0.7994], ["O", 0.7647, 0.9477, 0.4842], ["N", 0.8068, 0.7355, 0.4755], ["O", 0.2896, 0.8047, 0.669], ["O", 0.5501, 0.7414, 0.9575], ["B", 0.7706, 0.8372, 0.5729], ["B", 0.5928, 0.7854, 0.9252], ["O", 0.9204, 0.8186, 0.8348], ["O", 0.3646, 0.5982, 0.5838], ["N", 0.728, 0.6767, 0.6861], ["O", 0.3404, 0.3184, 0.8681], ["O", 0.3197, 0.7285, 0.795], ["B", 0.8787, 0.0771, 0.6689], ["O", 0.9364, 0.9629, 0.6658], ["O", 0.0987, 0.8668, 0.6473], ["Ga", 0.0328, 0.8277, 0.873], ["B", 0.6458, 0.9946, 0.8891], ["B", 0.4117, 0.7829, 0.4714], ["Ga", 0.2527, 0.5153, 0.6071], ["Ga", 0.2288, 0.6042, 0.4849], ["O", 0.4296, 0.7947, 0.5708], ["O", 0.9407, 0.5509, 0.7312], ["Ga", 0.6094, 0.3938, 0.8203], ["O", 0.3418, 0.373, 0.9846], ["O", 0.3661, 0.8287, 0.4356], ["O", 0.8945, 0.3793, 0.9014], ["B", 0.6574, 0.2399, 0.7139], ["O", 0.5592, 0.8027, 0.7057], ["O", 0.8056, 0.2634, 0.611], ["O", 0.278, 0.4424, 0.7248], ["O", 0.8526, 0.1325, 0.4819], ["B", 0.4115, 0.7254, 0.7693], ["O", 0.3522, 0.8591, 0.8945], ["B", 0.0389, 0.2361, 0.6989], ["Ga", 0.0795, 0.2844, 0.7864], ["O", 0.6339, 0.2354, 0.8177], ["O", 0.945, 0.6172, 0.5542], ["O", 0.0207, 0.7071, 0.9596], ["B", 0.8116, 0.5423, 0.8207], ["B", 0.9204, 0.7736, 0.9475], ["O", 0.1155, 0.126, 0.9756], ["O", 0.5377, 0.2661, 0.7092], ["B", 0.0554, 0.9429, 0.6763], ["N", 0.6937, 0.8234, 0.8222], ["O", 0.1076, 0.5105, 0.6917], ["B", 0.4505, 0.6746, 0.5765], ["B", 0.7504, 0.1584, 0.6161], ["Ga", 0.4715, 0.989, 0.9528], ["O", 0.1548, 0.1224, 0.4364], ["O", 0.7814, 0.0844, 0.8194], ["O", 0.8984, 0.7909, 0.9077], ["O", 0.3582, 0.696, 0.4906], ["O", 0.1596, 0.6405, 0.4362], ["B", 0.0095, 0.4656, 0.7087], ["O", 0.0068, 0.5484, 0.915], ["O", 0.8436, 0.0555, 0.9641], ["O", 0.1034, 0.9792, 0.7089], ["B", 0.8651, 0.0139, 0.4759], ["N", 0.4648, 0.4608, 0.8039], ["O", 0.4856, 0.8235, 0.8438], ["O", 0.4887, 0.0698, 0.7282], ["B", 0.4607, 0.8671, 0.8802], ["O", 0.7479, 0.3121, 0.7027], ["O", 0.7912, 0.5931, 0.8571], ["N", 0.2041, 0.5743, 0.9463], ["O", 0.5799, 0.4547, 0.8717], ["O", 0.5313, 0.0633, 0.5471], ["B", 0.7708, 0.8331, 0.4974], ["O", 0.1329, 0.6626, 0.524], ["O", 0.5955, 0.0768, 0.9763], ["O", 0.0453, 0.4392, 0.7773], ["B", 0.3215, 0.4001, 0.4668], ["B", 0.2579, 0.0673, 0.5596], ["O", 0.8055, 0.4526, 0.4985], ["O", 0.6699, 0.2104, 0.4609], ["B", 0.6767, 0.137, 0.8334], ["Ga", 0.4087, 0.4658, 0.8592], ["O", 0.3076, 0.2805, 0.4554], ["O", 0.2409, 0.8373, 0.6002], ["N", 0.9703, 0.3506, 0.7035], ["B", 0.8762, 0.2885, 0.9272], ["O", 0.9721, 0.5175, 0.467], ["N", 0.5204, 0.7891, 0.7758], ["B", 0.6587, 0.6757, 0.5974], ["Ga", 0.4647, 0.9758, 0.5113], ["O", 0.7548, 0.9954, 0.9047], ["B", 0.0707, 0.6262, 0.5534], ["B", 0.3311, 0.8595, 0.5745], ["O", 0.7329, 0.5953, 0.617], ["B", 0.4193, 0.391, 0.9547], ["O", 0.6455, 0.9416, 0.7478]]}, "definitions": "The barrier for holes is the channel's valence edge less the insulator's, and that for electrons is the insulator's conduction edge less the channel's. By our own rule, the glass's valence edge passes over one filled level for every 20 anions, which in oxides usually puts it 0.2 to 0.7 eV under the highest, and with nitrogen can put it further. Its conduction edge passes over up to as many empty levels that are spread over fewer than ten atoms.", "run_times": ["r²SCAN and HSE06 on the channel's crystal in our DFT code (8 atoms): 46 s on 16 vCPUs (Intel Xeon).", "melt, quench and vibrations of the glass with PET-MAD, 6 runs (131 atoms): 2,959 to 3,102 s each on 4 vCPUs (AMD EPYC).", "r²SCAN relaxation of the glass in our DFT code, 6 runs (131 atoms): 230 to 887 s each on 16 vCPUs (AMD EPYC, Intel Xeon).", "levels of the glass in our DFT code, once with HSE06 and twice with dielectric-dependent PBE0, 6 runs (131 atoms): 366 to 806 s each on 16 vCPUs (AMD EPYC, Intel Xeon).", "melt and quench of the insulator on the channel with PET-MAD, 10 runs (267 atoms): 1,077 to 2,590 s each on 16 vCPUs (AMD EPYC).", "r²SCAN relaxation of the stack in our DFT code, 10 runs (267 atoms): 258 to 478 s each on 16 vCPUs (AMD EPYC, Intel Xeon)."]}